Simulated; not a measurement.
{"formula": "CsAgUSe3", "space_group": "Cmcm", "property": "electric field gradients and quadrupole couplings", "method": {"name": "r²SCAN+rVV10", "program": "dft", "known_error": "In our tests on 74 crystals, none a known magnet or with a U, 83 quadrupole couplings lay typically 10% from the measured ones, but small ones can be far off, and in four salts with nearly degenerate d orbitals Fe's Mössbauer splittings were mostly 1.6 to 3 times too large."}, "notes": ["The gradients are for atoms at rest. Vzz is the tensor's principal value of largest size. A coupling is the size of eQVzz/h, for the isotope's tabulated quadrupole moment Q (Stone, IAEA, INDC(NDS)-0833, 2021). A site's number counts its element's sites in the structure's order.", "Spin–orbit coupling is left out, which can move the gradients at and beside U. In our tests it moved some heavy elements' by next to nothing, and Bi's in Bi₂Se₃ by over half.", "The gradients are those of the magnetic state, whose order, uneven filling of the orbitals or slight distortion can give a site a gradient or an asymmetry that the structure's symmetry forbids. Where it makes a site's atoms differ, the largest is given. An NQR line leaves out the hyperfine field of that order, which would split it.", "The remaining notes are on the crystal's structure and ground state.", "A partly filled 5f shell has several states in r²SCAN, and a calculation can end in one that is up to 0.1 eV per atom above the lowest, with another gap and another ranking of the magnetic orders.", "The ground state's moments on uranium are the spins alone, without the orbital moments that spin–orbit coupling brings. The real moments on uranium, and their order, may be quite different, or they may vanish.", "r²SCAN puts the filled 5f levels of uranium too high and the empty ones too low, so the real gap may be much wider than r²SCAN's.", "The ground state's two gaps alone don't show whether spin–orbit coupling has inverted the bands.", "With spin–orbit coupling a gap in r²SCAN+rVV10 is usually too narrow, unless the bands are inverted, so it needn't be nearer the real one than the gap without.", "r²SCAN+rVV10 can choose the wrong magnetic order, or give one to a crystal that really has none."], "caution": "Some of these results are doubtful; see the notes after them.", "structure": {"cell": {"a": 4.271, "b": 15.541, "c": 10.872}, "sites": [["Cs", "4c", 0, 0.2546, 0.25], ["Ag", "4c", 0, 0.5423, 0.25], ["U", "4a", 0, 0, 0], ["Se", "4c", 0, 0.9407, 0.25], ["Se", "8f", 0, 0.3795, 0.5392]], "relaxed_in": "r²SCAN+rVV10", "starting_structure": "a measured one from the Crystallography Open Database"}, "values": {"sites": {"Cs": {"Vzz_1e21_V_per_m2": 5.66, "asymmetry": 0.11, "Vzz_axis": "along a", "isotope": "133Cs", "quadrupole_coupling_size_MHz": 0.469, "highest_NQR_line_MHz": 0.1}, "Ag": {"Vzz_1e21_V_per_m2": -3.22, "asymmetry": 0.36}, "U": {"Vzz_1e21_V_per_m2": null}, "Se1": {"Vzz_1e21_V_per_m2": -6.21, "asymmetry": 0.92}, "Se2": {"Vzz_1e21_V_per_m2": 11.5, "asymmetry": 0.05}}}, "ground_state": {"method": "r²SCAN+rVV10", "program": "dft", "energy_above_hull_meV_per_atom": 0, "magnetic_order": "ferromagnetic", "kind_of_order_is_decided_in_this_method": false}, "notes_on_the_results": {"notes": ["In 10²¹ V/m², Vzz comes out as +12.4 (asymmetry 0.22) at U. That isn't given as a value, since the f shell may be partly filled, and this calculation can't be relied on for which of its orbitals are filled.", "Where the asymmetry is near 1, Vzz's sign and axis say little.", "The remaining notes are on the crystal's structure and ground state.", "The magnetic order is undecided, since the states that were compared may fill their orbitals differently."]}, "run_times": {"this_property": ["r²SCAN+rVV10 single point with electric field gradients (12 atoms, 120 k-points, spin-polarised): 4.2 min on 16 vCPUs (AMD EPYC)."]}}